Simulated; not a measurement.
{"formula": "In5Ga2Bi2", "space_group": "Cmce", "property": "Bader charges", "method": {"name": "r²SCAN+rVV10, with Bader's analysis of the density", "program": "our DFT code", "known_error": "In our tests on over 100 crystals, our DFT code's and VASP's mean charges of an element differed by 0.01 e in the median, and by about 0.3 e at most, in perchlorates, where our DFT code's match a calculation with all the electrons."}, "notes": ["A Bader charge is not an oxidation state: in a salt it's usually smaller, and in an alloy it also counts how the atoms share the space.", "Our own script averages the atoms' charges, and gives any maximum of the density on a bond between two like atoms of a non-metal or metalloid to those atoms.", "Electrons between the atoms, as in an electride, count as an atom's unless the density has a maximum there.", "The values leave out spin–orbit coupling."], "values": {"mean_charges_e": {"In": 0.23, "Ga": -0.27, "Bi": -0.3}, "mean_basin_volumes_Å3": {"In": 24.8, "Ga": 20.9, "Bi": 34.0}}, "structure": {"cell": {"a": 16.583, "b": 7.518, "c": 7.504}, "sites": [["In", "4a", 0, 0, 0], ["In", "16g", 0.1238, 0.1777, 0.3237], ["Ga", "8f", 0, 0.123, 0.6233], ["Bi", "8d", 0.2164, 0, 0]], "relaxed_in": "r²SCAN+rVV10", "starting_structure": "a calculated one from the Alexandria database"}, "ground_state": {"method": "r²SCAN+rVV10", "program": "our DFT code", "energy_above_hull_meV_per_atom": 70, "magnetic_order": "none"}, "notes_on_the_results": {"notes": ["The remaining notes are on the crystal's structure and ground state.", "Started from a learned potential's guess instead, DFT relaxes the crystal into another form, with space group Cmce and 26.20 Å³ per atom, which is 5 meV per atom lower."]}, "run_times": {"this_property": ["Our DFT code, r²SCAN+rVV10 single point with Bader charges (18 atoms, 200 k-points): 35 s on 16 vCPUs (Intel Xeon)."]}}